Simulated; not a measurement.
{"fragment": "CNH", "formula": "CHN", "face": "TaSi₂(10-12)", "about": "Part of a network of reactions for the thermal atomic layer deposition of TaSi2 on itself. The slab was cut from the crystal at rev-vdW-DF2's lattice (a = 4.800, c = 6.586 Å), and is 7.6 Å thick, with its lowest 52% of atoms held and Si outermost. In rev-vdW-DF2 it had the lowest surface energy of 24 endings of 6 low-index faces that aren't polar, each in its smallest cell, at chemical potentials midway between those of the film's equilibria with its two neighbouring solids. In rev-vdW-DF2's tests of this slab with Cl, CO and an adatom, a finer k-mesh than the energies' moved an energy of adsorption by up to 0.009 eV (0.6%), a wider cell (where the site was the same) by 0.01 eV (0.7%), and more held layers by 0.06 eV (3.8%), where the percentages are of those energies' mean size.", "method": "Plane-wave PAW DFT. rev-vdW-DF2 made the structures and vibrations, from starts that learned potentials proposed, and r²SCAN+rVV10, optB88-vdW and RPBE are single points on those structures. optB88-vdW is close kin to rev-vdW-DF2, so their agreement shows little, and RPBE has no dispersion, so it binds large fragments too weakly. A star marks what is adsorbed. Each fragment is alone in its cell on a clean face, where a film that grows is crowded and rough. Energies are electronic, with no zero-point energy unless they say so. The slab is Ta27Si60, with its lowest 45 atoms held, in a cell of 1.53 nm² by 22.5 Å, with a dipole correction. Its k-mesh is 2×2 shifted for structures and 3×3 shifted for energies, which are extrapolated from a Gaussian smearing of 0.2 eV. Each energy had a search for lower electronic states. rev-vdW-DF2's also tested for a magnet, and the other methods have spin only where it found one. Free molecules and solids were relaxed in rev-vdW-DF2 too, in cells and meshes of their own, and each method has one cutoff for them and the slab. Atoms count as bonded within 1.22 times the sum of their covalent radii plus 0.1 Å, and hollows of different stacking aren't told apart. Wavenumbers are with the slab held still, so by the reduced mass the stretch of a bond to one of its atoms is too low, by up to about half where that atom is much the lighter.", "search": "The learned potential PET-MAD relaxed 40 starts, which were made by docking it at random sites. It then tried 16 changes to the lowest. Another learned potential relaxed 96 more starts. DFT relaxed 2 of the proposed structures.", "known_errors": ["Against 9 binding energies of H, O and small molecules on Ru, Rh and Ir, derived from measurements, the mean absolute error was 0.33 eV (29% of the mean size) in rev-vdW-DF2, 0.49 (43%) in r²SCAN+rVV10, 0.33 (29%) in optB88-vdW and 0.29 (25%) in RPBE. In rev-vdW-DF2, all of them were too strong. RPBE's error is mostly that of NH₃ and two alkanes, which it binds too weakly or not at all. In rev-vdW-DF2, 7 differences between them of over 0.2 eV (0.61 on average) were 25% off, and 100% had the right sign. So rev-vdW-DF2 missed our pass mark (0.2 eV and 25%, with differences under 50% off and 85% right in sign). Trends between faces are barely tested. No measured case had a halogen, a precursor or a large ligand, or was on Mo or a compound.", "A random 75 early fragments were searched again, about three times as hard and from another seed. In rev-vdW-DF2 that found a state over 0.1 eV lower (3% of a mean formation energy) in 6 of them, by at most 0.8 eV. The larger ones among them had had about 50 to 65 starts on PET-MAD, where later ones have 112."], "formation_energy_eV": {"reaction": "CH4(g) + NH3(g) → CNH* + 3 H2(g)", "rev-vdW-DF2": 1.25, "r²SCAN+rVV10": 1.48, "optB88-vdW": 1.21, "RPBE": 2.05, "range": "0.84 eV, 56% of their mean size (0.27 eV without RPBE)", "signs": "agree"}, "in_rev-vdW-DF2": {"bonded": "C to 2 Si and 1 Ta; N to 1 Si and 1 Ta", "bonds_to_the_slab_Å": {"C1–Si(s)": [1.85, 1.9], "C1–Ta(s)": [2.29], "N2–Si(s)": [1.87], "N2–Ta(s)": [2.33]}, "own_bonds_Å": {"C1–N2": 1.41, "N2–H3": 1.03}, "bader_charge_e": -2.2, "bader_charges_e": {"C1": -1.19, "N2": -1.4, "H3": 0.39}, "work_function_eV": {"clean": 4.94, "with_it": 4.74}, "d_band_centre_of_the_bonded_atoms_when_clean_eV": 0.57, "largest_move_of_a_slab_atom_Å": 0.43, "wavenumbers_cm-1": "314 435 464 510 690 712 1120 1261 3332", "poses_and_their_eV_above_it_on_the_structures_mesh": [["C to 2 Si and 1 Ta; N to 1 Si and 1 Ta", 0.0], ["C to 1 Si and 2 Ta; N to 1 Ta", 0.32]], "structure_Å": "C1 0.00 0.00 0.27; N2 1.25 -0.57 0.55; H3 1.86 -0.05 1.20; Ta(s) 1.28 0.31 -1.60; Si(s) -1.33 -0.90 -0.65; Si(s) -0.28 1.87 0.11; Si(s) 2.09 -2.01 -0.29"}, "run_times": ["a search for a fragment's poses with the learned potential PET-MAD (90 atoms): 174 s on 16 vCPUs (AMD EPYC).", "relaxations with a learned potential, and not DFT (90 atoms): 15 s on one shared H100.", "rev-vdW-DF2 relaxation of a slab, 3 runs (87 to 90 atoms): 36 to 255 s each on 16 vCPUs (AMD EPYC, Intel Xeon).", "rev-vdW-DF2 single point on a slab, with a search for lower electronic states, 3 runs (87 to 90 atoms): 24 to 1,194 s each on 16 vCPUs (AMD EPYC, Intel Xeon).", "r²SCAN+rVV10 single point on a slab, with a search for lower electronic states, 2 runs (87 to 90 atoms): 109 to 227 s each on 16 vCPUs (AMD EPYC).", "optB88-vdW single point on a slab, with a search for lower electronic states, 2 runs (87 to 90 atoms): 45 to 153 s each on 16 vCPUs (AMD EPYC, Intel Xeon).", "RPBE single point on a slab, with a search for lower electronic states, 2 runs (87 to 90 atoms): 39 to 53 s each on 16 vCPUs (AMD EPYC).", "rev-vdW-DF2 force constants of an adsorbate by finite differences in the DFT code (90 atoms): 408 s on 16 vCPUs (AMD EPYC)."]}